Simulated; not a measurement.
{"material": "amorphous Zn₀.₉Si₀.₁O₁.₁ on 4H-SiC", "family": "amorphous insulators on GaN and silicon carbide", "design": {"channel": "4H-SiC", "host": "Zn", "guest": "Si", "share": 0.1, "nitrogen": 0}, "what": "one periodic stack of amorphous Zn₀.₉Si₀.₁O₁.₁ and 4H-SiC(0001), with two interfaces", "formula": "Zn55C120H24O79Si126", "method": "Quenched from the melt with the learned potential PET-MAD, and partly relaxed in r²SCAN with the channel's inner planes held. The barriers use this stack's line-up, HSE06 edges for the channel, and dielectric-dependent PBE0 edges for the vibrating glass. The channel is two mirrored halves, whose backs are capped with hydrogen and face each other across a gap.", "check_against_measurements": {"summary": "Barriers for holes were compared with 18 photoemission values from three groups, mostly of simple oxides on GaN. A change of insulator within one group's values was 0.63 eV off, against 1.03 eV for predicting no change, but among the metal oxides alone it was hardly better than predicting no change. Barriers for electrons failed the same check (1.6 eV off, no better than no change), and oxynitrides, the interface's own dipole and the other properties are unchecked.", "properties": {"barrier for holes": {"bar": "missed, with an error in a change of 0.63 eV, where 0.5 was allowed and predicting no change gives 1.03", "least_change_taken_as_resolved": "0.65 eV"}}, "failed": {"barrier for electrons": "an error in a change of 1.63 eV, against a bar of 0.50 and 1.60 for predicting no change"}}, "known_limit": "Against 12 measured cases on GaN and SiC, ten of this method's conduction edges were within about 0.8 eV, as often high as low. MgO's was about 3 eV too low, and that of an oxide of Al and Ti 1.5 eV too high. So a change in the barrier for electrons between insulators was no better than predicting none.", "caveats": ["By our own rule, a cell is partly crystallised if its cations' strongest Bragg peak is over half a perfect crystal's. Glassy ones have 0.15 to 0.4 of it, and some lie between.", "The hybrid's gaps of these glasses can miss those of real films by about 2 eV either way. Silica's is 9.9 eV against a measured 8.9 (Afanas'ev and Stesmans, 2000), and MgO's barriers on GaN are 2.3 eV for holes and 0.1 for electrons, against a measured 1.2 and 2.8 (Supardan and colleagues, 2019)."], "quench_ps": 14.7, "partly_crystallised": false, "strongest_bragg_peak_of_the_cations": 0.26, "barriers_ev": {"electrons": -1.566, "holes": 2.176}, "r2scan_gap_at_one_k_point_ev": 1.274, "largest_force_left_ev_angstrom": 0.075, "structure_from_learned_potential": {"lattice_angstrom": [[9.228, 5.328, 0.0], [-9.228, 5.328, 0.0], [0.0, 0.0, 47.57]], "sites_fractional": [["Si", 0.0015, 0.5009, 0.5758], ["Si", 0.1648, 0.8336, 0.5764], ["Si", 0.0029, 0.0051, 0.5758], ["Si", 0.169, 0.3383, 0.5752], ["Si", 0.3371, 0.6722, 0.576], ["Si", 0.3347, 0.1722, 0.5772], ["Si", 0.5043, 0.5061, 0.5767], ["Si", 0.6705, 0.8383, 0.5771], ["Si", 0.5022, 0.0016, 0.5771], ["Si", 0.6641, 0.3346, 0.5765], ["Si", 0.8328, 0.67, 0.5761], ["Si", 0.8347, 0.1693, 0.5756], ["C", 0.167, 0.6689, 0.5629], ["C", 0.3338, 0.0024, 0.5645], ["C", 0.1689, 0.1706, 0.563], ["C", 0.3352, 0.5041, 0.5629], ["C", 0.5038, 0.8375, 0.5631], ["C", 0.4997, 0.3357, 0.563], ["C", 0.669, 0.6718, 0.5629], ["C", 0.8361, 0.0036, 0.5628], ["C", 0.6671, 0.1684, 0.5632], ["C", 0.8338, 0.5019, 0.5636], ["C", 0.0011, 0.8368, 0.563], ["C", 0.0011, 0.3356, 0.5625], ["Si", 0.1665, 0.667, 0.5233], ["Si", 0.3335, 0.0005, 0.5238], ["Si", 0.1673, 0.1674, 0.5232], ["Si", 0.3338, 0.5007, 0.5233], ["Si", 0.5009, 0.8341, 0.5235], ["Si", 0.4997, 0.3335, 0.5235], ["Si", 0.6669, 0.6676, 0.5234], ["Si", 0.8336, 0.0003, 0.5232], ["Si", 0.6664, 0.1666, 0.5234], ["Si", 0.8332, 0.5002, 0.5235], ["Si", 0.0001, 0.8339, 0.5233], ["Si", 0.0001, 0.3337, 0.523], ["C", 0.1667, 0.5, 0.51], ["C", 0.3333, 0.8333, 0.51], ["C", 0.1667, 1.0, 0.51], ["C", 0.3333, 0.3333, 0.51], ["C", 0.5, 0.6667, 0.51], ["C", 0.5, 0.1667, 0.51], ["C", 0.6667, 0.5, 0.51], ["C", 0.8333, 0.8333, 0.51], ["C", 0.6667, 1.0, 0.51], ["C", 0.8333, 0.3333, 0.51], ["C", 0.0, 0.6667, 0.51], ["C", 0.0, 0.1667, 0.51], ["Si", 0.1667, 0.5, 0.4702], ["Si", 0.3333, 0.8333, 0.4702], ["Si", 0.1667, 1.0, 0.4702], ["Si", 0.3333, 0.3333, 0.4702], ["Si", 0.5, 0.6667, 0.4702], ["Si", 0.5, 0.1667, 0.4702], ["Si", 0.6667, 0.5, 0.4702], ["Si", 0.8333, 0.8333, 0.4702], ["Si", 0.6667, 1.0, 0.4702], ["Si", 0.8333, 0.3333, 0.4702], ["Si", 0.0, 0.6667, 0.4702], ["Si", 0.0, 0.1667, 0.4702], ["C", 0.1667, 0.6667, 0.457], ["C", 0.3333, 0.0, 0.457], ["C", 0.1667, 0.1667, 0.457], ["C", 0.3333, 0.5, 0.457], ["C", 0.5, 0.8333, 0.457], ["C", 0.5, 0.3333, 0.457], ["C", 0.6667, 0.6667, 0.457], ["C", 0.8333, 0.0, 0.457], ["C", 0.6667, 0.1667, 0.457], ["C", 0.8333, 0.5, 0.457], ["C", 0.0, 0.8333, 0.457], ["C", 0.0, 0.3333, 0.457], ["Si", 0.1667, 0.6667, 0.4173], ["Si", 0.3333, 0.0, 0.4173], ["Si", 0.1667, 0.1667, 0.4173], ["Si", 0.3333, 0.5, 0.4173], ["Si", 0.5, 0.8333, 0.4173], ["Si", 0.5, 0.3333, 0.4173], ["Si", 0.6667, 0.6667, 0.4173], ["Si", 0.8333, 0.0, 0.4173], ["Si", 0.6667, 0.1667, 0.4173], ["Si", 0.8333, 0.5, 0.4173], ["Si", 0.0, 0.8333, 0.4173], ["Si", 0.0, 0.3333, 0.4173], ["C", 1.0, 0.5, 0.4042], ["C", 0.1667, 0.8333, 0.4042], ["C", 0.0, 0.0, 0.4042], ["C", 0.1667, 0.3333, 0.4042], ["C", 0.3333, 0.6667, 0.4042], ["C", 0.3333, 0.1667, 0.4042], ["C", 0.5, 0.5, 0.4042], ["C", 0.6667, 0.8333, 0.4042], ["C", 0.5, 1.0, 0.4042], ["C", 0.6667, 0.3333, 0.4042], ["C", 0.8333, 0.6667, 0.4042], ["C", 0.8333, 0.1667, 0.4042], ["Si", 1.0, 0.5, 0.3644], ["Si", 0.1667, 0.8333, 0.3644], ["Si", 0.0, 0.0, 0.3644], ["Si", 0.1667, 0.3333, 0.3644], ["Si", 0.3333, 0.6667, 0.3644], ["Si", 0.3333, 0.1667, 0.3644], ["Si", 0.5, 0.5, 0.3644], ["Si", 0.6667, 0.8333, 0.3644], ["Si", 0.5, 1.0, 0.3644], ["Si", 0.6667, 0.3333, 0.3644], ["Si", 0.8333, 0.6667, 0.3644], ["Si", 0.8333, 0.1667, 0.3644], ["C", 0.1667, 0.6667, 0.3511], ["C", 0.3333, 0.0, 0.3511], ["C", 0.1667, 0.1667, 0.3511], ["C", 0.3333, 0.5, 0.3511], ["C", 0.5, 0.8333, 0.3511], ["C", 0.5, 0.3333, 0.3511], ["C", 0.6667, 0.6667, 0.3511], ["C", 0.8333, 0.0, 0.3511], ["C", 0.6667, 0.1667, 0.3511], ["C", 0.8333, 0.5, 0.3511], ["C", 0.0, 0.8333, 0.3511], ["C", 0.0, 0.3333, 0.3511], ["H", 0.1667, 0.6667, 0.3286], ["H", 0.3333, 0.0, 0.3286], ["H", 0.1667, 0.1667, 0.3286], ["H", 0.3333, 0.5, 0.3286], ["H", 0.5, 0.8333, 0.3286], ["H", 0.5, 0.3333, 0.3286], ["H", 0.6667, 0.6667, 0.3286], ["H", 0.8333, 0.0, 0.3286], ["H", 0.6667, 0.1667, 0.3286], ["H", 0.8333, 0.5, 0.3286], ["H", 0.0, 0.8333, 0.3286], ["H", 0.0, 0.3333, 0.3286], ["Si", 0.002, 0.5036, 0.9997], ["Si", 0.1679, 0.8352, 0.9999], ["Si", 0.9956, 0.9971, 0.9989], ["Si", 0.1683, 0.3363, 0.9987], ["Si", 0.3359, 0.6687, 0.0006], ["Si", 0.334, 0.1667, 0.9984], ["Si", 0.5005, 0.5008, 0.9997], ["Si", 0.6691, 0.838, 0.0006], ["Si", 0.5035, 0.0053, 0.9998], ["Si", 0.6682, 0.3358, 0.9999], ["Si", 0.8318, 0.6647, 0.0007], ["Si", 0.8369, 0.1722, 0.9997], ["C", 0.1692, 0.669, 0.0133], ["C", 0.3348, 0.0013, 0.0128], ["C", 0.1643, 0.1658, 0.0115], ["C", 0.3344, 0.5009, 0.013], ["C", 0.5023, 0.8367, 0.0129], ["C", 0.5003, 0.3349, 0.0128], ["C", 0.6663, 0.6691, 0.013], ["C", 0.8342, 0.003, 0.0131], ["C", 0.669, 0.1695, 0.0131], ["C", 0.8347, 0.5006, 0.0137], ["C", 0.9999, 0.8339, 0.0127], ["C", 0.003, 0.337, 0.0128], ["Si", 0.167, 0.667, 0.0529], ["Si", 0.3336, 0.0004, 0.0526], ["Si", 0.166, 0.1664, 0.052], ["Si", 0.3332, 0.4997, 0.0527], ["Si", 0.5004, 0.834, 0.0529], ["Si", 0.4999, 0.3335, 0.0525], ["Si", 0.6663, 0.6669, 0.0529], ["Si", 0.8337, 0.0006, 0.0529], ["Si", 0.667, 0.1673, 0.0528], ["Si", 0.8336, 0.4998, 0.053], ["Si", 0.0003, 0.8337, 0.0527], ["Si", 0.0006, 0.3341, 0.0526], ["C", 0.1667, 0.5, 0.066], ["C", 0.3333, 0.8333, 0.066], ["C", 0.1667, 1.0, 0.066], ["C", 0.3333, 0.3333, 0.066], ["C", 0.5, 0.6667, 0.066], ["C", 0.5, 0.1667, 0.066], ["C", 0.6667, 0.5, 0.066], ["C", 0.8333, 0.8333, 0.066], ["C", 0.6667, 1.0, 0.066], ["C", 0.8333, 0.3333, 0.066], ["C", 0.0, 0.6667, 0.066], ["C", 0.0, 0.1667, 0.066], ["Si", 0.1667, 0.5, 0.1059], ["Si", 0.3333, 0.8333, 0.1059], ["Si", 0.1667, 1.0, 0.1059], ["Si", 0.3333, 0.3333, 0.1059], ["Si", 0.5, 0.6667, 0.1059], ["Si", 0.5, 0.1667, 0.1059], ["Si", 0.6667, 0.5, 0.1059], ["Si", 0.8333, 0.8333, 0.1059], ["Si", 0.6667, 1.0, 0.1059], ["Si", 0.8333, 0.3333, 0.1059], ["Si", 0.0, 0.6667, 0.1059], ["Si", 0.0, 0.1667, 0.1059], ["C", 0.1667, 0.6667, 0.1191], ["C", 0.3333, 0.0, 0.1191], ["C", 0.1667, 0.1667, 0.1191], ["C", 0.3333, 0.5, 0.1191], ["C", 0.5, 0.8333, 0.1191], ["C", 0.5, 0.3333, 0.1191], ["C", 0.6667, 0.6667, 0.1191], ["C", 0.8333, 0.0, 0.1191], ["C", 0.6667, 0.1667, 0.1191], ["C", 0.8333, 0.5, 0.1191], ["C", 0.0, 0.8333, 0.1191], ["C", 0.0, 0.3333, 0.1191], ["Si", 0.1667, 0.6667, 0.1588], ["Si", 0.3333, 0.0, 0.1588], ["Si", 0.1667, 0.1667, 0.1588], ["Si", 0.3333, 0.5, 0.1588], ["Si", 0.5, 0.8333, 0.1588], ["Si", 0.5, 0.3333, 0.1588], ["Si", 0.6667, 0.6667, 0.1588], ["Si", 0.8333, 0.0, 0.1588], ["Si", 0.6667, 0.1667, 0.1588], ["Si", 0.8333, 0.5, 0.1588], ["Si", 0.0, 0.8333, 0.1588], ["Si", 0.0, 0.3333, 0.1588], ["C", 1.0, 0.5, 0.1719], ["C", 0.1667, 0.8333, 0.1719], ["C", 0.0, 0.0, 0.1719], ["C", 0.1667, 0.3333, 0.1719], ["C", 0.3333, 0.6667, 0.1719], ["C", 0.3333, 0.1667, 0.1719], ["C", 0.5, 0.5, 0.1719], ["C", 0.6667, 0.8333, 0.1719], ["C", 0.5, 1.0, 0.1719], ["C", 0.6667, 0.3333, 0.1719], ["C", 0.8333, 0.6667, 0.1719], ["C", 0.8333, 0.1667, 0.1719], ["Si", 1.0, 0.5, 0.2117], ["Si", 0.1667, 0.8333, 0.2117], ["Si", 0.0, 0.0, 0.2117], ["Si", 0.1667, 0.3333, 0.2117], ["Si", 0.3333, 0.6667, 0.2117], ["Si", 0.3333, 0.1667, 0.2117], ["Si", 0.5, 0.5, 0.2117], ["Si", 0.6667, 0.8333, 0.2117], ["Si", 0.5, 1.0, 0.2117], ["Si", 0.6667, 0.3333, 0.2117], ["Si", 0.8333, 0.6667, 0.2117], ["Si", 0.8333, 0.1667, 0.2117], ["C", 0.1667, 0.6667, 0.225], ["C", 0.3333, 0.0, 0.225], ["C", 0.1667, 0.1667, 0.225], ["C", 0.3333, 0.5, 0.225], ["C", 0.5, 0.8333, 0.225], ["C", 0.5, 0.3333, 0.225], ["C", 0.6667, 0.6667, 0.225], ["C", 0.8333, 0.0, 0.225], ["C", 0.6667, 0.1667, 0.225], ["C", 0.8333, 0.5, 0.225], ["C", 0.0, 0.8333, 0.225], ["C", 0.0, 0.3333, 0.225], ["H", 0.1667, 0.6667, 0.2475], ["H", 0.3333, 0.0, 0.2475], ["H", 0.1667, 0.1667, 0.2475], ["H", 0.3333, 0.5, 0.2475], ["H", 0.5, 0.8333, 0.2475], ["H", 0.5, 0.3333, 0.2475], ["H", 0.6667, 0.6667, 0.2475], ["H", 0.8333, 0.0, 0.2475], ["H", 0.6667, 0.1667, 0.2475], ["H", 0.8333, 0.5, 0.2475], ["H", 0.0, 0.8333, 0.2475], ["H", 0.0, 0.3333, 0.2475], ["O", 0.6203, 0.6439, 0.7585], ["Zn", 0.0069, 0.1794, 0.631], ["O", 0.9719, 0.1798, 0.6696], ["Zn", 0.6122, 0.166, 0.7391], ["O", 0.5941, 0.0544, 0.7736], ["Zn", 0.5595, 0.2575, 0.8915], ["O", 0.6827, 0.9039, 0.6699], ["Zn", 0.5693, 0.4494, 0.7404], ["O", 0.394, 0.3047, 0.8129], ["Zn", 0.3298, 0.2905, 0.9391], ["O", 0.1122, 0.7721, 0.7134], ["Si", 0.9867, 0.3842, 0.7316], ["Zn", 0.5574, 0.2901, 0.8306], ["O", 0.5034, 0.9989, 0.6119], ["Zn", 0.6709, 0.0075, 0.6352], ["Zn", 0.3051, 0.8208, 0.7267], ["Si", 0.3947, 0.7561, 0.8977], ["O", 0.8093, 0.6304, 0.8205], ["O", 0.166, 0.831, 0.9653], ["Zn", 0.6467, 0.8624, 0.8213], ["O", 0.3038, 0.4183, 0.8572], ["O", 0.334, 0.1617, 0.9649], ["Zn", 0.4151, 0.5979, 0.7492], ["O", 0.8379, 0.6789, 0.6105], ["Zn", 0.965, 0.9809, 0.7655], ["Zn", 0.8379, 0.2319, 0.684], ["O", 0.1598, 0.1436, 0.7708], ["Zn", 0.079, 0.0487, 0.8927], ["Zn", 0.8804, 0.9867, 0.6838], ["O", 0.9788, 0.503, 0.8599], ["O", 0.3539, 0.7603, 0.8648], ["O", 0.7677, 0.7667, 0.9238], ["Zn", 0.0805, 0.9287, 0.7], ["O", 0.9657, 0.7876, 0.7688], ["O", 0.3324, 0.0042, 0.6556], ["Zn", 0.0562, 0.6241, 0.6839], ["Zn", 0.1622, 0.3695, 0.8853], ["O", 0.8401, 0.1739, 0.6103], ["O", 0.1759, 0.2291, 0.9114], ["O", 0.5239, 0.9163, 0.9058], ["Zn", 0.9084, 0.0812, 0.8315], ["O", 0.84, 0.1756, 0.9654], ["Zn", 0.1155, 0.298, 0.7832], ["O", 0.474, 0.877, 0.8152], ["O", 0.9816, 0.8908, 0.6619], ["O", 0.761, 0.5653, 0.7182], ["O", 0.3376, 0.6828, 0.6099], ["Zn", 0.8941, 0.4982, 0.8236], ["Zn", 0.3443, 0.8691, 0.946], ["Si", 0.4371, 0.9321, 0.7865], ["Zn", 0.3606, 0.1848, 0.7787], ["Zn", 0.7637, 0.1939, 0.7961], ["Zn", 0.5442, 0.8802, 0.6955], ["O", 0.6757, 0.8451, 0.9645], ["Si", 0.8211, 0.912, 0.9432], ["O", 0.3233, 0.9923, 0.7926], ["Zn", 0.9824, 0.654, 0.6299], ["O", 0.8817, 0.5193, 0.6611], ["Zn", 0.497, 0.9749, 0.8523], ["O", 0.3409, 0.7905, 0.766], ["O", 0.2915, 0.5005, 0.7847], ["O", 0.7897, 0.7245, 0.8712], ["Zn", 0.1243, 0.8303, 0.7932], ["O", 0.5113, 0.5135, 0.6102], ["O", 0.6052, 0.4559, 0.8588], ["O", 0.1031, 0.6609, 0.8123], ["O", 0.3305, 0.1781, 0.6123], ["Zn", 0.5061, 0.6652, 0.9447], ["Zn", 0.4029, 0.1052, 0.6916], ["O", 0.6573, 0.3278, 0.6107], ["O", 0.8553, 0.0373, 0.9199], ["O", 0.1745, 0.3481, 0.9641], ["O", 0.0303, 0.8617, 0.9028], ["Zn", 0.3615, 0.3648, 0.6299], ["O", 0.6718, 0.3364, 0.9656], ["O", 0.0531, 0.2879, 0.7433], ["O", 0.9528, 0.241, 0.8064], ["Zn", 0.2025, 0.2344, 0.7329], ["O", 0.4764, 0.139, 0.8593], ["Zn", 0.464, 0.4784, 0.8848], ["O", 0.1681, 0.3405, 0.6103], ["Zn", 0.5088, 0.1766, 0.6372], ["O", 0.297, 0.4336, 0.6614], ["Zn", 0.2064, 0.5195, 0.6329], ["O", 0.8573, 0.5839, 0.9132], ["Zn", 0.7081, 0.4571, 0.6822], ["Zn", 0.9958, 0.6769, 0.9467], ["Zn", 0.2431, 0.2187, 0.8391], ["Si", 0.7005, 0.6167, 0.8453], ["Zn", 0.8966, 0.427, 0.8957], ["Zn", 0.3613, 0.3397, 0.6876], ["Zn", 0.1631, 0.9936, 0.6362], ["O", 0.0035, 0.4955, 0.6109], ["Zn", 0.8222, 0.3446, 0.6317], ["Zn", 0.1792, 0.5983, 0.7823], ["O", 0.5168, 0.3099, 0.6738], ["O", 0.8246, 0.6547, 0.9667], ["Zn", 0.1721, 0.5335, 0.9424], ["O", 0.5041, 0.5052, 0.9648], ["O", 0.2227, 0.6666, 0.6605], ["O", 0.0094, 0.0132, 0.6108], ["O", 0.2544, 0.7195, 0.9175], ["Zn", 0.1646, 0.6505, 0.8515], ["O", 0.4799, 0.0041, 0.7131], ["O", 0.3471, 0.6757, 0.9658], ["Zn", 0.7203, 0.052, 0.8921], ["O", 0.3793, 0.4272, 0.7251], ["Zn", 0.008, 0.2281, 0.9374], ["O", 0.1541, 0.8258, 0.6116], ["O", 0.9111, 0.932, 0.7224], ["O", 0.4013, 0.7055, 0.7156], ["O", 0.0095, 0.5159, 0.9653], ["O", 0.813, 0.2791, 0.7227], ["Zn", 0.7597, 0.7436, 0.7288], ["Zn", 0.2775, 0.5541, 0.6896], ["O", 0.2354, 0.1288, 0.7029], ["O", 0.0648, 0.1008, 0.8544], ["Zn", 0.6789, 0.1798, 0.9456], ["Zn", 0.7705, 0.7194, 0.7888], ["O", 0.7219, 0.2366, 0.906], ["O", 0.0099, 0.5094, 0.7548], ["O", 0.5121, 0.0118, 0.9652], ["O", 0.4415, 0.632, 0.9054], ["Zn", 0.3981, 0.4984, 0.8185], ["O", 0.6862, 0.855, 0.6114], ["O", 0.7241, 0.3352, 0.8095], ["O", 0.6899, 0.1835, 0.6567], ["O", 0.8234, 0.9234, 0.798], ["Zn", 0.328, 0.8364, 0.6348], ["Si", 0.8663, 0.734, 0.9011], ["Zn", 0.9511, 0.6461, 0.7402], ["O", 0.505, 0.2575, 0.7498], ["Zn", 0.8306, 0.8321, 0.632], ["O", 0.5108, 0.3786, 0.9143], ["O", 0.9632, 0.9772, 0.964], ["O", 0.0505, 0.3986, 0.9124], ["Zn", 0.6677, 0.4884, 0.9432], ["O", 0.5856, 0.6606, 0.8312], ["O", 0.0675, 0.4625, 0.7024], ["O", 0.7157, 0.015, 0.8517]]}, "structure_after_r2scan": {"lattice_angstrom": [[9.228, 5.328, 0.0], [-9.228, 5.328, 0.0], [0.0, 0.0, 47.57]], "sites_fractional": [["Si", 0.0003, 0.4985, 0.5757], ["Si", 0.1631, 0.8305, 0.5763], ["Si", 0.0016, 0.0023, 0.5758], ["Si", 0.1674, 0.3357, 0.575], ["Si", 0.3358, 0.6697, 0.576], ["Si", 0.3335, 0.1693, 0.577], ["Si", 0.5027, 0.5039, 0.5767], ["Si", 0.669, 0.8358, 0.5769], ["Si", 0.5007, 0.9991, 0.5769], ["Si", 0.6626, 0.3322, 0.5766], ["Si", 0.831, 0.6669, 0.5759], ["Si", 0.8336, 0.167, 0.5756], ["C", 0.1661, 0.6666, 0.563], ["C", 0.3323, 0.9999, 0.5646], ["C", 0.1678, 0.1683, 0.5631], ["C", 0.334, 0.5019, 0.563], ["C", 0.5023, 0.8352, 0.5632], ["C", 0.4987, 0.3339, 0.5631], ["C", 0.6675, 0.6695, 0.5629], ["C", 0.835, 0.0015, 0.5629], ["C", 0.666, 0.1664, 0.5633], ["C", 0.8326, 0.4995, 0.5637], ["C", 0.9996, 0.8343, 0.5631], ["C", 0.9999, 0.3333, 0.5625], ["Si", 0.1664, 0.6665, 0.5232], ["Si", 0.3332, 0.0001, 0.5238], ["Si", 0.1671, 0.167, 0.5232], ["Si", 0.3335, 0.5004, 0.5233], ["Si", 0.5008, 0.8337, 0.5234], ["Si", 0.4995, 0.3332, 0.5235], ["Si", 0.6667, 0.6673, 0.5234], ["Si", 0.8335, 1.0, 0.5232], ["Si", 0.6663, 0.1663, 0.5234], ["Si", 0.8329, 0.4997, 0.5235], ["Si", 0.9998, 0.8335, 0.5233], ["Si", 0.9999, 0.3333, 0.5229], ["C", 0.1667, 0.5, 0.51], ["C", 0.3333, 0.8333, 0.51], ["C", 0.1667, 1.0, 0.51], ["C", 0.3333, 0.3333, 0.51], ["C", 0.5, 0.6667, 0.51], ["C", 0.5, 0.1667, 0.51], ["C", 0.6667, 0.5, 0.51], ["C", 0.8333, 0.8333, 0.51], ["C", 0.6667, 1.0, 0.51], ["C", 0.8333, 0.3333, 0.51], ["C", 0.0, 0.6667, 0.51], ["C", 0.0, 0.1667, 0.51], ["Si", 0.1667, 0.5, 0.4702], ["Si", 0.3333, 0.8333, 0.4702], ["Si", 0.1667, 1.0, 0.4702], ["Si", 0.3333, 0.3333, 0.4702], ["Si", 0.5, 0.6667, 0.4702], ["Si", 0.5, 0.1667, 0.4702], ["Si", 0.6667, 0.5, 0.4702], ["Si", 0.8333, 0.8333, 0.4702], ["Si", 0.6667, 1.0, 0.4702], ["Si", 0.8333, 0.3333, 0.4702], ["Si", 0.0, 0.6667, 0.4702], ["Si", 0.0, 0.1667, 0.4702], ["C", 0.1667, 0.6667, 0.457], ["C", 0.3333, 0.0, 0.457], ["C", 0.1667, 0.1667, 0.457], ["C", 0.3333, 0.5, 0.457], ["C", 0.5, 0.8333, 0.457], ["C", 0.5, 0.3333, 0.457], ["C", 0.6667, 0.6667, 0.457], ["C", 0.8333, 0.0, 0.457], ["C", 0.6667, 0.1667, 0.457], ["C", 0.8333, 0.5, 0.457], ["C", 0.0, 0.8333, 0.457], ["C", 0.0, 0.3333, 0.457], ["Si", 0.1667, 0.6667, 0.4173], ["Si", 0.3333, 0.0, 0.4173], ["Si", 0.1667, 0.1667, 0.4173], ["Si", 0.3333, 0.5, 0.4173], ["Si", 0.5, 0.8333, 0.4173], ["Si", 0.5, 0.3333, 0.4173], ["Si", 0.6667, 0.6667, 0.4173], ["Si", 0.8333, 0.0, 0.4173], ["Si", 0.6667, 0.1667, 0.4173], ["Si", 0.8333, 0.5, 0.4173], ["Si", 0.0, 0.8333, 0.4173], ["Si", 0.0, 0.3333, 0.4173], ["C", 1.0, 0.5, 0.4042], ["C", 0.1667, 0.8333, 0.4042], ["C", 0.0, 0.0, 0.4042], ["C", 0.1667, 0.3333, 0.4042], ["C", 0.3333, 0.6667, 0.4042], ["C", 0.3333, 0.1667, 0.4042], ["C", 0.5, 0.5, 0.4042], ["C", 0.6667, 0.8333, 0.4042], ["C", 0.5, 1.0, 0.4042], ["C", 0.6667, 0.3333, 0.4042], ["C", 0.8333, 0.6667, 0.4042], ["C", 0.8333, 0.1667, 0.4042], ["Si", 1.0, 0.5, 0.3644], ["Si", 0.1667, 0.8333, 0.3644], ["Si", 0.0, 0.0, 0.3644], ["Si", 0.1667, 0.3333, 0.3644], ["Si", 0.3333, 0.6667, 0.3644], ["Si", 0.3333, 0.1667, 0.3644], ["Si", 0.5, 0.5, 0.3644], ["Si", 0.6667, 0.8333, 0.3644], ["Si", 0.5, 1.0, 0.3644], ["Si", 0.6667, 0.3333, 0.3644], ["Si", 0.8333, 0.6667, 0.3644], ["Si", 0.8333, 0.1667, 0.3644], ["C", 0.1667, 0.6667, 0.3511], ["C", 0.3333, 0.0, 0.3511], ["C", 0.1667, 0.1667, 0.3511], ["C", 0.3333, 0.5, 0.3511], ["C", 0.5, 0.8333, 0.3511], ["C", 0.5, 0.3333, 0.3511], ["C", 0.6667, 0.6667, 0.3511], ["C", 0.8333, 0.0, 0.3511], ["C", 0.6667, 0.1667, 0.3511], ["C", 0.8333, 0.5, 0.3511], ["C", 0.0, 0.8333, 0.3511], ["C", 0.0, 0.3333, 0.3511], ["H", 0.1667, 0.6667, 0.3286], ["H", 0.3333, 0.0, 0.3286], ["H", 0.1667, 0.1667, 0.3286], ["H", 0.3333, 0.5, 0.3286], ["H", 0.5, 0.8333, 0.3286], ["H", 0.5, 0.3333, 0.3286], ["H", 0.6667, 0.6667, 0.3286], ["H", 0.8333, 0.0, 0.3286], ["H", 0.6667, 0.1667, 0.3286], ["H", 0.8333, 0.5, 0.3286], ["H", 0.0, 0.8333, 0.3286], ["H", 0.0, 0.3333, 0.3286], ["Si", 0.9999, 0.5006, 0.9998], ["Si", 0.1666, 0.8327, 0.9999], ["Si", 0.9938, 0.9937, 0.9991], ["Si", 0.1669, 0.3334, 0.9989], ["Si", 0.3342, 0.6658, 0.0008], ["Si", 0.3323, 0.1632, 0.9986], ["Si", 0.4991, 0.4977, 1.0], ["Si", 0.667, 0.8347, 0.0009], ["Si", 0.5012, 0.0016, 0.9999], ["Si", 0.6667, 0.3324, 0.0001], ["Si", 0.8303, 0.6622, 0.0007], ["Si", 0.835, 0.1685, 0.9998], ["C", 0.1676, 0.6665, 0.0133], ["C", 0.3333, 0.9985, 0.0129], ["C", 0.1629, 0.1632, 0.0114], ["C", 0.3331, 0.4983, 0.013], ["C", 0.5007, 0.8338, 0.013], ["C", 0.499, 0.3319, 0.0128], ["C", 0.665, 0.6665, 0.0131], ["C", 0.8328, 0.0001, 0.0131], ["C", 0.6675, 0.1664, 0.0131], ["C", 0.833, 0.4981, 0.0137], ["C", 0.9986, 0.8314, 0.0127], ["C", 0.0014, 0.3341, 0.0127], ["Si", 0.1667, 0.6665, 0.0529], ["Si", 0.3334, 0.9998, 0.0526], ["Si", 0.1655, 0.1657, 0.0521], ["Si", 0.333, 0.4992, 0.0528], ["Si", 0.5001, 0.8335, 0.0529], ["Si", 0.4997, 0.333, 0.0526], ["Si", 0.6661, 0.6664, 0.0529], ["Si", 0.8334, 0.0001, 0.0529], ["Si", 0.6667, 0.1667, 0.0528], ["Si", 0.8333, 0.4994, 0.053], ["Si", 0.0001, 0.8333, 0.0527], ["Si", 0.0003, 0.3336, 0.0526], ["C", 0.1667, 0.5, 0.066], ["C", 0.3333, 0.8333, 0.066], ["C", 0.1667, 1.0, 0.066], ["C", 0.3333, 0.3333, 0.066], ["C", 0.5, 0.6667, 0.066], ["C", 0.5, 0.1667, 0.066], ["C", 0.6667, 0.5, 0.066], ["C", 0.8333, 0.8333, 0.066], ["C", 0.6667, 1.0, 0.066], ["C", 0.8333, 0.3333, 0.066], ["C", 0.0, 0.6667, 0.066], ["C", 0.0, 0.1667, 0.066], ["Si", 0.1667, 0.5, 0.1059], ["Si", 0.3333, 0.8333, 0.1059], ["Si", 0.1667, 1.0, 0.1059], ["Si", 0.3333, 0.3333, 0.1059], ["Si", 0.5, 0.6667, 0.1059], ["Si", 0.5, 0.1667, 0.1059], ["Si", 0.6667, 0.5, 0.1059], ["Si", 0.8333, 0.8333, 0.1059], ["Si", 0.6667, 1.0, 0.1059], ["Si", 0.8333, 0.3333, 0.1059], ["Si", 0.0, 0.6667, 0.1059], ["Si", 0.0, 0.1667, 0.1059], ["C", 0.1667, 0.6667, 0.1191], ["C", 0.3333, 0.0, 0.1191], ["C", 0.1667, 0.1667, 0.1191], ["C", 0.3333, 0.5, 0.1191], ["C", 0.5, 0.8333, 0.1191], ["C", 0.5, 0.3333, 0.1191], ["C", 0.6667, 0.6667, 0.1191], ["C", 0.8333, 0.0, 0.1191], ["C", 0.6667, 0.1667, 0.1191], ["C", 0.8333, 0.5, 0.1191], ["C", 0.0, 0.8333, 0.1191], ["C", 0.0, 0.3333, 0.1191], ["Si", 0.1667, 0.6667, 0.1588], ["Si", 0.3333, 0.0, 0.1588], ["Si", 0.1667, 0.1667, 0.1588], ["Si", 0.3333, 0.5, 0.1588], ["Si", 0.5, 0.8333, 0.1588], ["Si", 0.5, 0.3333, 0.1588], ["Si", 0.6667, 0.6667, 0.1588], ["Si", 0.8333, 0.0, 0.1588], ["Si", 0.6667, 0.1667, 0.1588], ["Si", 0.8333, 0.5, 0.1588], ["Si", 0.0, 0.8333, 0.1588], ["Si", 0.0, 0.3333, 0.1588], ["C", 1.0, 0.5, 0.1719], ["C", 0.1667, 0.8333, 0.1719], ["C", 0.0, 0.0, 0.1719], ["C", 0.1667, 0.3333, 0.1719], ["C", 0.3333, 0.6667, 0.1719], ["C", 0.3333, 0.1667, 0.1719], ["C", 0.5, 0.5, 0.1719], ["C", 0.6667, 0.8333, 0.1719], ["C", 0.5, 1.0, 0.1719], ["C", 0.6667, 0.3333, 0.1719], ["C", 0.8333, 0.6667, 0.1719], ["C", 0.8333, 0.1667, 0.1719], ["Si", 1.0, 0.5, 0.2117], ["Si", 0.1667, 0.8333, 0.2117], ["Si", 0.0, 0.0, 0.2117], ["Si", 0.1667, 0.3333, 0.2117], ["Si", 0.3333, 0.6667, 0.2117], ["Si", 0.3333, 0.1667, 0.2117], ["Si", 0.5, 0.5, 0.2117], ["Si", 0.6667, 0.8333, 0.2117], ["Si", 0.5, 1.0, 0.2117], ["Si", 0.6667, 0.3333, 0.2117], ["Si", 0.8333, 0.6667, 0.2117], ["Si", 0.8333, 0.1667, 0.2117], ["C", 0.1667, 0.6667, 0.225], ["C", 0.3333, 0.0, 0.225], ["C", 0.1667, 0.1667, 0.225], ["C", 0.3333, 0.5, 0.225], ["C", 0.5, 0.8333, 0.225], ["C", 0.5, 0.3333, 0.225], ["C", 0.6667, 0.6667, 0.225], ["C", 0.8333, 0.0, 0.225], ["C", 0.6667, 0.1667, 0.225], ["C", 0.8333, 0.5, 0.225], ["C", 0.0, 0.8333, 0.225], ["C", 0.0, 0.3333, 0.225], ["H", 0.1667, 0.6667, 0.2475], ["H", 0.3333, 0.0, 0.2475], ["H", 0.1667, 0.1667, 0.2475], ["H", 0.3333, 0.5, 0.2475], ["H", 0.5, 0.8333, 0.2475], ["H", 0.5, 0.3333, 0.2475], ["H", 0.6667, 0.6667, 0.2475], ["H", 0.8333, 0.0, 0.2475], ["H", 0.6667, 0.1667, 0.2475], ["H", 0.8333, 0.5, 0.2475], ["H", 0.0, 0.8333, 0.2475], ["H", 0.0, 0.3333, 0.2475], ["O", 0.6098, 0.6199, 0.7587], ["Zn", 0.0045, 0.1733, 0.6309], ["O", 0.9671, 0.1654, 0.6697], ["Zn", 0.6017, 0.1419, 0.7396], ["O", 0.5822, 0.0276, 0.7739], ["Zn", 0.5466, 0.2394, 0.8923], ["O", 0.6783, 0.8983, 0.6704], ["Zn", 0.5591, 0.4241, 0.7408], ["O", 0.3788, 0.2767, 0.8138], ["Zn", 0.3221, 0.2834, 0.9403], ["O", 0.1022, 0.7512, 0.7142], ["Si", 0.976, 0.3609, 0.7318], ["Zn", 0.5441, 0.2644, 0.8313], ["O", 0.5005, 0.9945, 0.6119], ["Zn", 0.6665, 0.0004, 0.6347], ["Zn", 0.2952, 0.7974, 0.727], ["Si", 0.3806, 0.736, 0.8984], ["O", 0.7939, 0.6024, 0.8211], ["O", 0.1642, 0.8277, 0.9653], ["Zn", 0.6332, 0.8365, 0.8226], ["O", 0.29, 0.3942, 0.8576], ["O", 0.3312, 0.1549, 0.9651], ["Zn", 0.4038, 0.5724, 0.7494], ["O", 0.8334, 0.672, 0.6104], ["Zn", 0.9507, 0.9543, 0.7658], ["Zn", 0.8269, 0.2094, 0.6839], ["O", 0.146, 0.1163, 0.7711], ["Zn", 0.0656, 0.0319, 0.895], ["Zn", 0.8764, 0.9717, 0.6839], ["O", 0.9654, 0.482, 0.861], ["O", 0.3399, 0.7399, 0.8653], ["O", 0.757, 0.755, 0.9237], ["Zn", 0.0721, 0.907, 0.6997], ["O", 0.952, 0.7613, 0.7693], ["O", 0.3259, 0.9919, 0.6553], ["Zn", 0.0492, 0.6056, 0.6841], ["Zn", 0.1509, 0.3536, 0.886], ["O", 0.8388, 0.1703, 0.6105], ["O", 0.1682, 0.2159, 0.9119], ["O", 0.5129, 0.8949, 0.9064], ["Zn", 0.8973, 0.0538, 0.8327], ["O", 0.8368, 0.1686, 0.9654], ["Zn", 0.1018, 0.2702, 0.7836], ["O", 0.462, 0.8532, 0.8159], ["O", 0.9757, 0.8756, 0.6618], ["O", 0.7505, 0.5406, 0.7187], ["O", 0.336, 0.6781, 0.6101], ["Zn", 0.8802, 0.4713, 0.8246], ["Zn", 0.3401, 0.8557, 0.9467], ["Si", 0.425, 0.9055, 0.7868], ["Zn", 0.347, 0.1586, 0.7794], ["Zn", 0.7494, 0.1626, 0.7975], ["Zn", 0.5342, 0.8581, 0.6957], ["O", 0.6717, 0.8389, 0.9647], ["Si", 0.8155, 0.9013, 0.9435], ["O", 0.3101, 0.9647, 0.7926], ["Zn", 0.9756, 0.6456, 0.6297], ["O", 0.8769, 0.5089, 0.661], ["Zn", 0.4828, 0.9528, 0.8529], ["O", 0.3295, 0.7635, 0.7664], ["O", 0.2782, 0.4734, 0.7852], ["O", 0.7754, 0.7013, 0.8714], ["Zn", 0.1112, 0.8029, 0.7934], ["O", 0.5085, 0.5111, 0.6102], ["O", 0.5913, 0.4306, 0.8594], ["O", 0.0899, 0.6347, 0.8128], ["O", 0.3285, 0.1725, 0.6124], ["Zn", 0.501, 0.6577, 0.9451], ["Zn", 0.3964, 0.0863, 0.6915], ["O", 0.6544, 0.3236, 0.6109], ["O", 0.8505, 0.0247, 0.9196], ["O", 0.1725, 0.343, 0.964], ["O", 0.0174, 0.8419, 0.9033], ["Zn", 0.358, 0.3599, 0.6291], ["O", 0.67, 0.3303, 0.9657], ["O", 0.042, 0.2641, 0.7435], ["O", 0.9402, 0.2122, 0.8072], ["Zn", 0.1905, 0.2096, 0.7333], ["O", 0.4602, 0.1151, 0.8604], ["Zn", 0.4491, 0.4564, 0.8858], ["O", 0.1652, 0.336, 0.6103], ["Zn", 0.5028, 0.1672, 0.6363], ["O", 0.2897, 0.4152, 0.6619], ["Zn", 0.1998, 0.5127, 0.6319], ["O", 0.8426, 0.5661, 0.9138], ["Zn", 0.7025, 0.4352, 0.682], ["Zn", 0.9927, 0.6727, 0.9472], ["Zn", 0.233, 0.1931, 0.8413], ["Si", 0.6863, 0.591, 0.846], ["Zn", 0.8844, 0.4099, 0.8973], ["Zn", 0.3499, 0.3183, 0.6878], ["Zn", 0.1591, 0.985, 0.6354], ["O", 0.0021, 0.4914, 0.6109], ["Zn", 0.8188, 0.3366, 0.631], ["Zn", 0.1671, 0.5716, 0.7831], ["O", 0.5089, 0.2921, 0.6751], ["O", 0.8219, 0.6518, 0.9666], ["Zn", 0.1649, 0.5208, 0.9433], ["O", 0.501, 0.4991, 0.9649], ["O", 0.2177, 0.6532, 0.661], ["O", 0.0075, 0.0075, 0.6111], ["O", 0.2417, 0.704, 0.9179], ["Zn", 0.1504, 0.6285, 0.8525], ["O", 0.468, 0.9814, 0.7134], ["O", 0.3436, 0.6701, 0.9659], ["Zn", 0.7085, 0.0337, 0.8928], ["O", 0.3685, 0.4011, 0.7261], ["Zn", 0.0016, 0.2165, 0.9384], ["O", 0.1503, 0.819, 0.6115], ["O", 0.8988, 0.9078, 0.7224], ["O", 0.3929, 0.6836, 0.7158], ["O", 0.0051, 0.5106, 0.9654], ["O", 0.8025, 0.2554, 0.723], ["Zn", 0.7493, 0.719, 0.729], ["Zn", 0.2684, 0.5358, 0.6892], ["O", 0.2259, 0.1071, 0.7033], ["O", 0.0526, 0.0716, 0.8554], ["Zn", 0.6734, 0.1711, 0.9463], ["Zn", 0.7569, 0.6929, 0.7895], ["O", 0.7093, 0.2175, 0.906], ["O", 0.9982, 0.4846, 0.7553], ["O", 0.5078, 0.0041, 0.9651], ["O", 0.4249, 0.6104, 0.9061], ["Zn", 0.3826, 0.4702, 0.8191], ["O", 0.6833, 0.8507, 0.6114], ["O", 0.7116, 0.305, 0.811], ["O", 0.6854, 0.1764, 0.6566], ["O", 0.8097, 0.8967, 0.7987], ["Zn", 0.3224, 0.8267, 0.6344], ["Si", 0.8526, 0.7155, 0.9016], ["Zn", 0.9402, 0.6212, 0.7406], ["O", 0.4962, 0.2339, 0.7515], ["Zn", 0.828, 0.8261, 0.6311], ["O", 0.5011, 0.3631, 0.9149], ["O", 0.9591, 0.9706, 0.9639], ["O", 0.0411, 0.3847, 0.913], ["Zn", 0.6611, 0.4789, 0.9438], ["O", 0.5712, 0.6337, 0.8315], ["O", 0.0586, 0.4431, 0.703], ["O", 0.7027, 0.9923, 0.8522]]}, "definitions": "The barrier for holes is the channel's valence edge less the insulator's, and that for electrons is the insulator's conduction edge less the channel's. By our own rule, the glass's valence edge passes over one filled level for every 20 anions, which in oxides usually puts it 0.2 to 0.7 eV under the highest, and with nitrogen can put it further. Its conduction edge passes over up to as many empty levels that are spread over fewer than ten atoms.", "run_times": ["r²SCAN and HSE06 on the channel's crystal (8 atoms): 8 s on 16 vCPUs (Intel Xeon).", "melt, quench and vibrations of the glass with PET-MAD, 6 runs (137 atoms): 2,350 to 3,089 s each on 4 vCPUs (AMD EPYC).", "r²SCAN relaxation of the glass in the DFT code, 6 runs (137 atoms): 147 to 1,502 s each on 16 vCPUs (AMD EPYC, Intel Xeon).", "levels of the glass in the DFT code, once with HSE06 and twice with dielectric-dependent PBE0, 6 runs (137 atoms): 474 to 1,198 s each on 16 vCPUs (AMD EPYC, Intel Xeon).", "melt and quench of the insulator on the channel with PET-MAD, 10 runs (308 atoms): 936 to 1,914 s each on 16 vCPUs (AMD EPYC, Intel Xeon).", "r²SCAN relaxation of the stack in the DFT code, 10 runs (404 atoms): 224 to 579 s each on 16 vCPUs (AMD EPYC, Intel Xeon)."]}